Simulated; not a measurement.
{"formula": "MgIr3P2", "space_group": "C2/m", "property": "Mössbauer parameters", "of": {"nucleus": "193Ir"}, "method": {"name": "r²SCAN", "program": "dft", "known_error": "These runs use's own PAW data, which differ from the ground state's."}, "notes": ["Spin–orbit coupling is left out, which can move the gradients at and beside Ir. In our tests it moved some heavy elements' by next to nothing, and Bi's in Bi₂Se₃ by over half.", "Where the asymmetry is near 1, the signs and Vzz's axis say little."], "values": {"sites": {"Ir1": {"isomer_shift_mm_per_s": -0.52, "quadrupole_splitting_mm_per_s": -2.12, "Vzz_1e21_V_per_m2": -13.3, "asymmetry": 0.46, "Vzz_axis": "towards a neighbouring P"}, "Ir2": {"isomer_shift_mm_per_s": -0.34, "quadrupole_splitting_mm_per_s": 1.81, "Vzz_1e21_V_per_m2": 11.3, "asymmetry": 0.48, "Vzz_axis": "at 60° to its shortest bond (to P)"}, "Ir3": {"isomer_shift_mm_per_s": -0.62, "quadrupole_splitting_mm_per_s": 0.98, "Vzz_1e21_V_per_m2": 5.52, "asymmetry": 0.98}, "Ir4": {"isomer_shift_mm_per_s": -0.14, "quadrupole_splitting_mm_per_s": -1.88, "Vzz_1e21_V_per_m2": -11.3, "asymmetry": 0.71, "Vzz_axis": "towards a neighbouring P"}, "Ir5": {"isomer_shift_mm_per_s": -0.62, "quadrupole_splitting_mm_per_s": -1.45, "Vzz_1e21_V_per_m2": -9.24, "asymmetry": 0.34, "Vzz_axis": "at 23° to its shortest bond (to P)"}}, "mean_isomer_shift_mm_per_s": -0.44}, "structure": {"cell": {"a": 15.489, "b": 3.875, "c": 9.419, "beta": 105.83}, "sites": [["Mg", "2a", 0, 0, 0], ["Mg", "4i", 0.1679, 0, 0.7194], ["Ir", "2d", 0, 0.5, 0.5], ["Ir", "4i", 0.0222, 0, 0.2992], ["Ir", "4i", 0.2159, 0, 0.3997], ["Ir", "4i", 0.3172, 0, 0.0569], ["Ir", "4i", 0.3754, 0, 0.7959], ["P", "4i", 0.1917, 0, 0.1356], ["P", "4i", 0.3619, 0, 0.5436], ["P", "4i", 0.4508, 0, 0.2213]], "relaxed_in": "r²SCAN", "starting_structure": "a calculated one from the Alexandria database"}, "ground_state": {"method": "r²SCAN", "program": "dft", "energy_above_hull_meV_per_atom": 61, "magnetic_order": "none"}, "notes_on_the_results": {"notes": ["The parameters are for atoms at rest. Velocities are for the γ ray of 73 keV. The splitting has the sign of eQVzz, for the ground level's tabulated quadrupole moment Q of +751 mb (Stone, IAEA, INDC(NDS)-0833, 2021). A site's number counts its element's sites in the structure's order.", "At Ir3 the asymmetry is so near 1 that the quadrupole splitting and Vzz have no sign.", "By Löwdin's projections in the DFT code, Ir1's d orbitals hold 8.10 electrons, and dxy + dx²−y² − (dxz + dyz)/2 − dz² is +0.21, with z along the axis of Vzz; Ir2's d orbitals hold 8.17 electrons, and dxy + dx²−y² − (dxz + dyz)/2 − dz² is −0.17, with z along the axis of Vzz; Ir4's d orbitals hold 8.24 electrons, and dxy + dx²−y² − (dxz + dyz)/2 − dz² is +0.17, with z along the axis of Vzz. These counts move charge from anions to cations, so they compare only between sites with like neighbours, and to about 0.03 electron. A positive imbalance makes Vzz more positive, but uneven p orbitals, which aren't counted, often outweigh it.", "The isomer shift is against Ir metal, from the density at the nucleus by a straight line that is fitted to the measured shifts of 7 sites. So few sites make the known error itself unsure, and five of them are complex ions, which we calculated in salts of our own choice."]}, "run_times": {"this_property": ["r²SCAN single point with electric field gradients (18 atoms, 784 k-points): 43 s on 16 vCPUs (Intel Xeon).", "r²SCAN single point with electric field gradients on a coarser k-mesh as a check (18 atoms, 400 k-points): 2.8 min on 4 vCPUs (Intel Xeon).", "r²SCAN single point (18 atoms, 400 k-points): 20 s on 16 vCPUs (AMD EPYC).", "Together these used 28 vCPU-minutes."]}}